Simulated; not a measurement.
{"formula": "CaNpVO6", "space_group": "P2_1/c", "property": "relaxed structure and formation energy", "method": {"name": "r²SCAN+U (U = 1 eV on Np and 1 eV on V)", "program": "dft", "known_error": "On 18 oxides and halides of Np and Pu in our tests, each left out of the fit of its elements' energies, it missed measured formation enthalpies by 0.04 eV per atom on average, but, partly against estimated enthalpies, it put some halides 0.05 to 0.27 too low."}, "notes": ["A learned potential took the relaxation's first steps, and DFT finished it. No distortion of lower symmetry was looked for, except any that an order of spins or orbitals brings, so the crystal may be unstable against one.", "The values with spin–orbit coupling rest on a further run, with no atom moved and the spins started along c. All the others leave it out.", "The hull is built from a list of measured and predicted phases of these elements, in the same method. Most of those were relaxed by a learned potential and then loosely by DFT, which in a few left the potential's cell as it was.", "The energies of the metals with a U, and of O₂, F₂ and Cl₂, each have a shift that is fitted to measured formation enthalpies.", "A label such as O1 counts that element's sites, in the structure's order.", "The formation energy is relative to fcc Ca, Np's fitted energy, V's fitted energy and O₂'s fitted energy.", "Our list of phases has no other structure of this formula, so none was compared.", "The moments on neptunium are the spins alone, without the orbital moment, which opposes the spin and is usually as large or larger. The real moments on neptunium, and their order, may be quite different, or they may vanish.", "Neptunium has no stable isotope, so this crystal is radioactive.", "Its gap is called direct or indirect in the zone of the magnetic cell, which is twice as large as the crystal's primitive cell and folds its bands.", "The formation energy isn't corrected for spin–orbit coupling.", "In our tests on NpO₂ and PuO₂, the gap in r²SCAN+U was 0.9 to 1.4 eV too narrow (against the measured gaps in McCleskey et al., J. Appl. Phys. 113, 013515, 2013).", "With spin–orbit coupling a gap in r²SCAN+U is usually too narrow, so it needn't be nearer the real one than the gap without.", "r²SCAN+U can choose the wrong magnetic order, or give one to a crystal that really has none."], "caution": "Some of these results are doubtful; see the notes after them.", "structure": {"cell": {"a": 5.09, "b": 11.037, "c": 8.87, "beta": 95.89}, "sites": [["Ca", "4e", 0.236, 0.1927, 0.4907], ["Np", "4e", 0.2383, 0.5664, 0.3367], ["V", "4e", 0.2772, 0.665, 0.7169], ["O", "4e", 0.0482, 0.6112, 0.5746], ["O", "4e", 0.0488, 0.049, 0.312], ["O", "4e", 0.0953, 0.7239, 0.8493], ["O", "4e", 0.4078, 0.7012, 0.1605], ["O", "4e", 0.4576, 0.0823, 0.6987], ["O", "4e", 0.4594, 0.1142, 0.0356]], "relaxed_in": "r²SCAN+U (U = 1 eV on Np and 1 eV on V)", "before_relaxation": {"source": "a calculated one from the Alexandria database", "space_group": "P-31c", "cell": {"a": 5.38, "c": 9.955}, "sites": [["Ca", "2b", 0, 0, 0], ["Np", "2c", "1/3", "2/3", 0.25], ["V", "2d", "2/3", "1/3", 0.25], ["O", "12i", 0.0145, 0.3708, 0.6433]]}}, "values": {"formation_energy_eV_per_atom": -3.012, "energy_above_hull_meV_per_atom": 32, "band_gap_eV": 2.37, "gap_is_direct": true, "least_direct_gap_eV": 2.37, "density_g_per_cm3": 5.68, "volume_Å3_per_atom": 13.77, "magnetic_order": "antiferromagnetic", "kind_of_order_is_decided_in_this_method": false, "net_moment_μB_per_formula_unit": 0.0, "band_gap_with_spin_orbit_eV": 2.25, "dimensions_of_bonding": 3, "is_polar": false, "nearest_neighbours_Å": {"V–O": 1.7, "Np–O": 1.88, "Ca–O": 2.34}, "neighbours": {"Ca": "6 O at 2.34 to 2.63 Å", "Np": "7 O (2 at 1.88 to 1.89 and 5 at 2.38 to 2.61 Å, the nearest two 168° apart) [1 more O at 2.82 Å]", "V": "4 O (1 at 1.70, 1 at 1.72 and 2 at 1.73 Å) [VO₄ tetrahedron, angles 97 to 125°]", "O1": "1 V at 1.73 Å, 2 Np at 2.46 and 2.61 Å and 1 Ca at 2.63 Å", "O2 and O6": "1 Np at 1.88 to 1.89 Å and 1 Ca at 2.37 to 2.43 Å", "O3, O4 and O5": "1 V at 1.70 to 1.73 Å, 1 Ca at 2.34 to 2.40 Å and 1 Np at 2.38 to 2.43 Å"}, "shortest_distances_of_other_pairs_Å": {"Np–V": 3.16, "Ca–V": 3.41, "Ca–Np": 3.84}, "lowest_mixture_of_other_formulas": [{"formula": "Ca2V2O7", "space_group": "P-1", "share_of_atoms": 0.611, "formation_energy_eV_per_atom": -2.925, "structure_is_from": "the Materials Project"}, {"formula": "Np2O5", "space_group": "C2/c", "share_of_atoms": 0.389, "formation_energy_eV_per_atom": -3.232, "structure_is_from": "the Materials Project"}], "energy_above_that_mixture_meV_per_atom": 32}, "notes_on_the_results": {"notes": ["The crystal's relaxation began in space group P-31c with 18 atoms in the primitive cell, and didn't keep that symmetry.", "Through its 6 O, Ca shares an edge with 1 Np, and corners with 5 Np and 4 V. Through its 7 O, Np shares edges with 1 Ca, 1 Np and 1 V, and corners with 5 Ca and 3 V. Through its 4 O, V shares an edge with 1 Np, and corners with 4 Ca and 3 Np.", "The magnetic order is undecided, since the states that were compared may fill their orbitals differently.", "Against the structure on which the magnetic orders were first compared, the lowest one's relaxation strains the crystal by up to 14.6% and shifts atoms by up to 1.01 Å.", "Occupations of the f and d shells' natural orbitals, out of 1 for each spin, with U = 1 eV on Np and 1 eV on V: Np, majority 0.99 × 2, 0.51, 0.21, 0.19, 0.06, 0.03 and minority 0.39, 0.16, 0.15, 0.06, 0.03, 0.02 × 2; V, 0.36 × 2, 0.35, 0.29, 0.27 in both spins. These 5f orbitals are found without spin–orbit coupling, which would mix them, so the real states are combinations of them.", "The electrons with a U may settle in several states, and this is the lowest that a search found in this cell. The orbitals with a U have less symmetry than the starting structure, and the atoms were free to follow. An order of f orbitals can distort a crystal far more here than it really does.", "Its band edges weren't searched for again with spin–orbit coupling, so its gap with that may be too wide."]}, "run_times": {"relaxation_and_ground_state": ["The learned potential PET-OMat, first guess at the structure, which DFT may not use (18 atoms): 9 s on 4 vCPUs (AMD EPYC).", "r²SCAN+U single point, 16 runs (18 atoms): from 7 s (75 k-points, light settings) to 1.7 min (45 k-points, spin-polarised) on 4 vCPUs, summing to 11 min.", "r²SCAN+U single point, 38 runs (spin-polarised): from 11 s (18 atoms, 144 k-points, light settings) to 22 min (72 atoms, 48 k-points) on 16 vCPUs, summing to 69 min.", "r²SCAN+U search for the lowest filling of the orbitals, 2 runs (18 atoms, 12 k-points, spin-polarised, light settings): 33 s to 2.5 min each on 4 vCPUs (Intel Xeon).", "r²SCAN+U search for the lowest filling of the orbitals, 2 runs (72 atoms, 4 k-points, spin-polarised, light settings): 2.0 to 4.7 min each on 16 vCPUs (Intel Xeon).", "r²SCAN+U relaxation, 21 runs: from 30 s (18 atoms, 75 k-points, 6 steps) to 22 min (72 atoms, 12 k-points, spin-polarised, 8 steps) on 16 vCPUs, summing to 71 min.", "r²SCAN+U relaxation, unconverged (72 atoms, 12 k-points, spin-polarised, 40 steps): 68 min on 16 vCPUs (Intel Xeon).", "r²SCAN+U single point with band energies (72 atoms, 48 k-points, bands at 49 k-points, spin-polarised): 6.4 min on 32 vCPUs (Intel Xeon).", "r²SCAN+U single point with band energies, 2 runs (72 atoms, spin-polarised): 3.7 min (8 k-points, bands at 12 k-points) and 12 min (48 k-points, bands at 10 k-points) on 16 vCPUs (Intel Xeon).", "r²SCAN+U+SOC single point with band energies (72 atoms, 8 k-points, bands at 12 k-points): 34 min on 32 vCPUs (Intel Xeon).", "Together these used 84 vCPU-hours."]}}